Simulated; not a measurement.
{"formula": "Al7C3N3", "space_group": "P6_3mc", "property": "vacancy", "of": {"defect": "C vacancy", "site": ["C", "2a", 0, 0, 0.0601], "charge": 0}, "method": {"name": "r²SCAN supercell, relaxed in a fixed cell", "program": "dft", "known_error": "In 25 pure metals the vacancy's energy was 0.3 eV from the measured one on average and up to 1.1 eV off; no alloy or metallic compound was checked, and of magnetic compounds only two oxides, whose O vacancies were 0.3 and 0.9 eV too high."}, "notes": ["It is in a supercell of 182 atoms that repeats every 8.6 Å.", "Its cell was run without spin, so no moment was looked for.", "In the compound the chemical potential of C is at most its element's, and wherever it is lower, the vacancy costs less by as much.", "An element's sites are numbered in the order in which the structure lists them."], "values": {"formation_energy_with_its_atom_put_in_its_element_eV": 0.86, "the_same_with_no_atom_moved_eV": 1.81, "element_as": "graphite (space group P6_3/mmc)", "change_of_net_moment_muB": null}, "structure": {"cell": {"a": 3.232, "c": 31.858}, "sites": [["Al", "2a", 0, 0, 0], ["Al", "2a", 0, 0, 0.1302], ["Al", "2a", 0, 0, 0.2807], ["Al", "2b", "1/3", "2/3", 0.0726], ["Al", "2b", "1/3", "2/3", 0.2019], ["Al", "2b", "1/3", "2/3", 0.3589], ["Al", "2b", "1/3", "2/3", 0.9206], ["C", "2a", 0, 0, 0.0601], ["C", "2a", 0, 0, 0.3888], ["C", "2b", "1/3", "2/3", 0.1409], ["N", "2a", 0, 0, 0.2231], ["N", "2b", "1/3", "2/3", 0.3012], ["N", "2b", "1/3", "2/3", 0.9773]], "relaxed_in": "r²SCAN", "starting_structure": "a measured one from the Crystallography Open Database"}, "ground_state": {"method": "r²SCAN", "program": "dft", "energy_above_hull_meV_per_atom": 110, "magnetic_order": "none"}, "notes_on_the_results": {"notes": ["Of the sites that DFT relaxed, the cheapest is C1.", "Relaxing moves the nearest atoms: 5 Al by between 0.04 Å inwards and 0.43 Å outwards. The only distance that shortens by 0.4 Å or more, to under 3.6 Å, is Al–N, from 2.96 to 2.45 Å.", "The final run's finer k-points lowered the vacancy's energy by 0.09 eV, which is included. A learned potential (PET-OMat) gave DFT its first guesses, and found no other low minimum by pushing the atoms around this vacancy. From the undistorted crystal, DFT reached the same energy. Also relaxed: C3, 0.02 eV higher (its largest move is Al's 0.40 Å and its shortest new contact is Al–N at 2.57 Å). A further site was relaxed only with that potential, which puts C2 higher, though it can misrank them."]}, "run_times": {"this_property": ["Choice of a supercell: 1 s on 16 vCPUs (AMD EPYC).", "The learned potential PET-OMat, relaxations of a supercell with a vacancy (181 atoms, 3 defect positions): 1.7 min on 16 vCPUs (AMD EPYC).", "r²SCAN relaxation in a fixed cell, 5 runs (16 k-points): from 57 s (182 atoms, 5 steps) to 1.9 min (181 atoms, 7 steps) on 16 vCPUs (AMD EPYC), summing to 8.2 min.", "r²SCAN single point, 5 runs: from 47 s (181 atoms, 16 k-points) to 4.4 min (181 atoms, 98 k-points) on 16 vCPUs, summing to 12 min.", "r²SCAN single point (26 atoms, 112 k-points): 25 s on 4 vCPUs (AMD EPYC).", "Together these used 5.8 vCPU-hours.", "Its runs, timed or not, include those on the perfect crystal, but not any shared ones behind its element's energy."]}}